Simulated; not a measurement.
{"series": "Core levels after adsorption of HCHO on Ru(0001)", "what_changes": "how the surface is ended", "about": "These values are gathered from the members' own records, and the series may have further members that aren't given here. A pair of members is compared in the methods that have both. The methods disagree on it if two put it in opposite orders, each by more than any stated margin, and it's otherwise too close to tell if one is within that margin. Signs are counted likewise. A percentage is null where the mean size is within the margin. Agreement between methods doesn't show that they're right.", "quantities": [{"quantity": "O 1s binding energy from the Fermi level, in eV", "methods_and_checks": ["Plane-wave PAW DFT in VASP 6.6.1, as the difference of total energies with and without a core hole, corrected on a surface for the hole's periodic images. Each functional takes the same structure, which r²SCAN+rVV10 in our DFT code relaxed, mostly from a learned potential's proposal. Each element's binding energies are tied to one measured line, so the functionals' agreement on their size shows little, and it's their changes between members that test them. The runs have a frozen core, and on our test molecules r²SCAN's 2p shifts of Al, Si, P and S were on average 6 to 7% larger than all-electron PySCF's, by up to 0.6 eV, and some metals' were off by as large a share or more. A small shift whose initial- and final-state parts nearly cancel can be off by a larger one. A member with unlike atoms of an element gives the sort that its note names. Unless the quantity names an element, that atom can be of another element from one member to the next, as the one that binds comes first. Outside metals each face has its own zero, its vacuum level, so a change of binding energy between faces includes that of their potentials, and spectra wouldn't show it as it stands. Members can differ in their site and coverage, and their own records have the known errors."], "members": [{"member": "bare Ru(0001)", "note": "1s of O in HCHO, bonded to C, and to 2 Ru of the surface", "r²SCAN": 530.55, "RPBE": 530.66, "PBEsol": 530.84}, {"member": "Ru(0001), with a quarter layer of O in hcp hollows (2×2)", "note": "1s of O in HCHO, bonded to C, and to 2 Ru of the surface", "r²SCAN": 530.5, "RPBE": 530.62, "PBEsol": 530.82}], "agreement": {"margin": 0.1, "all methods": {"on_each_member's_sign": {"agree": 2, "disagree": 0}, "on_each_pair's_order": {"agree": 0, "disagree": 0, "too_close_to_tell": 1}}, "RPBE against r²SCAN": {"on_each_member's_sign": {"agree": 2, "disagree": 0}, "on_each_pair's_order": {"agree": 0, "disagree": 0, "too_close_to_tell": 1}, "mean_difference": 0.115, "mean_absolute_difference_as_percent_of_the_mean_size": 0.0, "mean_absolute_difference_in_changes_between_members_as_percent_of_their_mean_size": null}, "PBEsol against r²SCAN": {"on_each_member's_sign": {"agree": 2, "disagree": 0}, "on_each_pair's_order": {"agree": 0, "disagree": 0, "too_close_to_tell": 1}, "mean_difference": 0.305, "mean_absolute_difference_as_percent_of_the_mean_size": 0.1, "mean_absolute_difference_in_changes_between_members_as_percent_of_their_mean_size": null}}}, {"quantity": "shift from free HCHO's O bonded to C, in eV", "methods_and_checks": ["Plane-wave PAW DFT in VASP 6.6.1, as the difference of total energies with and without a core hole, corrected on a surface for the hole's periodic images. Each functional takes the same structure, which r²SCAN+rVV10 in our DFT code relaxed, mostly from a learned potential's proposal. Each element's binding energies are tied to one measured line, so the functionals' agreement on their size shows little, and it's their changes between members that test them. The runs have a frozen core, and on our test molecules r²SCAN's 2p shifts of Al, Si, P and S were on average 6 to 7% larger than all-electron PySCF's, by up to 0.6 eV, and some metals' were off by as large a share or more. A small shift whose initial- and final-state parts nearly cancel can be off by a larger one. A member with unlike atoms of an element gives the sort that its note names. Unless the quantity names an element, that atom can be of another element from one member to the next, as the one that binds comes first. Outside metals each face has its own zero, its vacuum level, so a change of binding energy between faces includes that of their potentials, and spectra wouldn't show it as it stands. Members can differ in their site and coverage, and their own records have the known errors."], "members": [{"member": "bare Ru(0001)", "note": "1s of O in HCHO, bonded to C, and to 2 Ru of the surface; counted from free HCHO's O bonded to C", "r²SCAN": -3.85, "RPBE": -3.94, "PBEsol": -3.59}, {"member": "Ru(0001), with a quarter layer of O in hcp hollows (2×2)", "note": "1s of O in HCHO, bonded to C, and to 2 Ru of the surface; counted from free HCHO's O bonded to C", "r²SCAN": -3.73, "RPBE": -3.82, "PBEsol": -3.49}], "agreement": {"margin": 0.1, "all methods": {"on_each_member's_sign": {"agree": 2, "disagree": 0}, "on_each_pair's_order": {"agree": 0, "disagree": 0, "too_close_to_tell": 1}}, "RPBE against r²SCAN": {"on_each_member's_sign": {"agree": 2, "disagree": 0}, "on_each_pair's_order": {"agree": 1, "disagree": 0}, "mean_difference": -0.09, "mean_absolute_difference_as_percent_of_the_mean_size": 2.4, "mean_absolute_difference_in_changes_between_members_as_percent_of_their_mean_size": 0.0}, "PBEsol against r²SCAN": {"on_each_member's_sign": {"agree": 2, "disagree": 0}, "on_each_pair's_order": {"agree": 0, "disagree": 0, "too_close_to_tell": 1}, "mean_difference": 0.25, "mean_absolute_difference_as_percent_of_the_mean_size": 6.6, "mean_absolute_difference_in_changes_between_members_as_percent_of_their_mean_size": 16.7}}}, {"quantity": "C 1s binding energy from the Fermi level, in eV", "methods_and_checks": ["Plane-wave PAW DFT in VASP 6.6.1, as the difference of total energies with and without a core hole, corrected on a surface for the hole's periodic images. Each functional takes the same structure, which r²SCAN+rVV10 in our DFT code relaxed, mostly from a learned potential's proposal. Each element's binding energies are tied to one measured line, so the functionals' agreement on their size shows little, and it's their changes between members that test them. The runs have a frozen core, and on our test molecules r²SCAN's 2p shifts of Al, Si, P and S were on average 6 to 7% larger than all-electron PySCF's, by up to 0.6 eV, and some metals' were off by as large a share or more. A small shift whose initial- and final-state parts nearly cancel can be off by a larger one. A member with unlike atoms of an element gives the sort that its note names. Unless the quantity names an element, that atom can be of another element from one member to the next, as the one that binds comes first. Outside metals each face has its own zero, its vacuum level, so a change of binding energy between faces includes that of their potentials, and spectra wouldn't show it as it stands. Members can differ in their site and coverage, and their own records have the known errors."], "members": [{"member": "bare Ru(0001)", "note": "1s of C in HCHO, bonded to 2 H and O, and to Ru of the surface", "r²SCAN": 284.17, "RPBE": 284.24, "PBEsol": 284.29}, {"member": "Ru(0001), with a quarter layer of O in hcp hollows (2×2)", "note": "1s of C in HCHO, bonded to 2 H and O, and to Ru of the surface", "r²SCAN": 283.98, "RPBE": 284.08, "PBEsol": 284.16}], "agreement": {"margin": 0.1, "all methods": {"on_each_member's_sign": {"agree": 2, "disagree": 0}, "on_each_pair's_order": {"agree": 1, "disagree": 0}}, "RPBE against r²SCAN": {"on_each_member's_sign": {"agree": 2, "disagree": 0}, "on_each_pair's_order": {"agree": 1, "disagree": 0}, "mean_difference": 0.085, "mean_absolute_difference_as_percent_of_the_mean_size": 0.0, "mean_absolute_difference_in_changes_between_members_as_percent_of_their_mean_size": 15.8}, "PBEsol against r²SCAN": {"on_each_member's_sign": {"agree": 2, "disagree": 0}, "on_each_pair's_order": {"agree": 1, "disagree": 0}, "mean_difference": 0.15, "mean_absolute_difference_as_percent_of_the_mean_size": 0.1, "mean_absolute_difference_in_changes_between_members_as_percent_of_their_mean_size": 31.6}}}, {"quantity": "shift from free HCHO's C bonded to 2 H and O, in eV", "methods_and_checks": ["Plane-wave PAW DFT in VASP 6.6.1, as the difference of total energies with and without a core hole, corrected on a surface for the hole's periodic images. Each functional takes the same structure, which r²SCAN+rVV10 in our DFT code relaxed, mostly from a learned potential's proposal. Each element's binding energies are tied to one measured line, so the functionals' agreement on their size shows little, and it's their changes between members that test them. The runs have a frozen core, and on our test molecules r²SCAN's 2p shifts of Al, Si, P and S were on average 6 to 7% larger than all-electron PySCF's, by up to 0.6 eV, and some metals' were off by as large a share or more. A small shift whose initial- and final-state parts nearly cancel can be off by a larger one. A member with unlike atoms of an element gives the sort that its note names. Unless the quantity names an element, that atom can be of another element from one member to the next, as the one that binds comes first. Outside metals each face has its own zero, its vacuum level, so a change of binding energy between faces includes that of their potentials, and spectra wouldn't show it as it stands. Members can differ in their site and coverage, and their own records have the known errors."], "members": [{"member": "bare Ru(0001)", "note": "1s of C in HCHO, bonded to 2 H and O, and to Ru of the surface; counted from free HCHO's C bonded to 2 H and O", "r²SCAN": -5.42, "RPBE": -5.37, "PBEsol": -5.12}, {"member": "Ru(0001), with a quarter layer of O in hcp hollows (2×2)", "note": "1s of C in HCHO, bonded to 2 H and O, and to Ru of the surface; counted from free HCHO's C bonded to 2 H and O", "r²SCAN": -5.45, "RPBE": -5.37, "PBEsol": -5.13}], "agreement": {"margin": 0.1, "all methods": {"on_each_member's_sign": {"agree": 2, "disagree": 0}, "on_each_pair's_order": {"agree": 0, "disagree": 0, "too_close_to_tell": 1}}, "RPBE against r²SCAN": {"on_each_member's_sign": {"agree": 2, "disagree": 0}, "on_each_pair's_order": {"agree": 0, "disagree": 0, "too_close_to_tell": 1}, "mean_difference": 0.065, "mean_absolute_difference_as_percent_of_the_mean_size": 1.2, "mean_absolute_difference_in_changes_between_members_as_percent_of_their_mean_size": null}, "PBEsol against r²SCAN": {"on_each_member's_sign": {"agree": 2, "disagree": 0}, "on_each_pair's_order": {"agree": 0, "disagree": 0, "too_close_to_tell": 1}, "mean_difference": 0.31, "mean_absolute_difference_as_percent_of_the_mean_size": 5.7, "mean_absolute_difference_in_changes_between_members_as_percent_of_their_mean_size": null}}}, {"quantity": "shift from the substrate's own line, of a surface atom that the species has changed, in eV", "methods_and_checks": ["Plane-wave PAW DFT in VASP 6.6.1, as the difference of total energies with and without a core hole, corrected on a surface for the hole's periodic images. Each functional takes the same structure, which r²SCAN+rVV10 in our DFT code relaxed, mostly from a learned potential's proposal. Each element's binding energies are tied to one measured line, so the functionals' agreement on their size shows little, and it's their changes between members that test them. The runs have a frozen core, and on our test molecules r²SCAN's 2p shifts of Al, Si, P and S were on average 6 to 7% larger than all-electron PySCF's, by up to 0.6 eV, and some metals' were off by as large a share or more. A small shift whose initial- and final-state parts nearly cancel can be off by a larger one. A member with unlike atoms of an element gives the sort that its note names. Unless the quantity names an element, that atom can be of another element from one member to the next, as the one that binds comes first. Outside metals each face has its own zero, its vacuum level, so a change of binding energy between faces includes that of their potentials, and spectra wouldn't show it as it stands. Members can differ in their site and coverage, and their own records have the known errors."], "members": [{"member": "bare Ru(0001)", "note": "3d5/2 of surface Ru bonded to 9 Ru, and to O of the species", "r²SCAN": -0.2, "RPBE": -0.19, "PBEsol": -0.17}, {"member": "Ru(0001), with a quarter layer of O in hcp hollows (2×2)", "note": "3d5/2 of surface Ru bonded to O and 9 Ru, and to O of the species", "r²SCAN": 0.29, "RPBE": 0.27, "PBEsol": 0.28}], "agreement": {"margin": 0.1, "all methods": {"on_each_member's_sign": {"agree": 2, "disagree": 0}, "on_each_pair's_order": {"agree": 1, "disagree": 0}}, "RPBE against r²SCAN": {"on_each_member's_sign": {"agree": 2, "disagree": 0}, "on_each_pair's_order": {"agree": 1, "disagree": 0}, "mean_difference": -0.005, "mean_absolute_difference_as_percent_of_the_mean_size": 6.1, "mean_absolute_difference_in_changes_between_members_as_percent_of_their_mean_size": 6.1}, "PBEsol against r²SCAN": {"on_each_member's_sign": {"agree": 2, "disagree": 0}, "on_each_pair's_order": {"agree": 1, "disagree": 0}, "mean_difference": 0.01, "mean_absolute_difference_as_percent_of_the_mean_size": 8.2, "mean_absolute_difference_in_changes_between_members_as_percent_of_their_mean_size": 8.2}}}]}